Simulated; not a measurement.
{"formula": "Y5In2Ge2", "space_group": "Cmce", "property": "Bader charges", "method": {"name": "r²SCAN, with Bader's analysis of the density", "program": "our DFT code", "known_error": "In our tests on over 100 crystals, our DFT code's and VASP's mean charges of an element differed by 0.01 e in the median, and by about 0.3 e at most, in perchlorates, where our DFT code's match a calculation with all the electrons."}, "notes": ["Sites are numbered by element in the order of the structure's list, and are given only where an element's atoms differ by 0.05 e or more.", "A Bader charge is not an oxidation state: in a salt it's usually smaller, and in an alloy it also counts how the atoms share the space.", "Our own script averages the atoms' charges, and gives any maximum of the density on a bond between two like atoms of a non-metal or metalloid to those atoms.", "Electrons between the atoms, as in an electride, count as an atom's unless the density has a maximum there."], "values": {"mean_charges_e": {"Y": 1.54, "In": -1.75, "Ge": -2.1}, "charges_of_unlike_sites_e": {"Y1": 1.46, "Y2": 1.56}, "mean_basin_volumes_Å3": {"Y": 18.0, "In": 42.1, "Ge": 33.0}}, "structure": {"cell": {"a": 15.631, "b": 7.902, "c": 7.777}, "sites": [["Y", "4a", 0, 0, 0], ["Y", "16g", 0.1259, 0.1718, 0.3332], ["In", "8d", 0.2139, 0, 0], ["Ge", "8f", 0, 0.1374, 0.6404]], "relaxed_in": "r²SCAN", "starting_structure": "a calculated one from the Alexandria database"}, "ground_state": {"method": "r²SCAN", "program": "our DFT code", "energy_above_hull_meV_per_atom": 78, "magnetic_order": "none"}, "run_times": {"this_property": ["Our DFT code, r²SCAN single point with Bader charges (18 atoms, 200 k-points): 23 s on 16 vCPUs (Intel Xeon)."]}}